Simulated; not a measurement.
{"material": "amorphous Si₇₈B₁₃Ca₉ oxynitride with 10% N", "nominal_atomic_percent": {"B": 4.72, "Ca": 3.26, "N": 6.37, "O": 57.36, "Si": 28.29}, "how_its_cells_were_made": "The learned potential PET-MAD-S 1.6 cooled 6 melts of about 100 atoms (starting temperature 4300 to 4500 K) at 120 K/ps, with its pressure corrected to DFT's, to 45% of their starting temperature, and then to 300 K in a few ps. VASP, in r²SCAN+rVV10 without spin, then relaxed each glass's atoms and volume at 0 K. Springs kept the hot anions from pairing. So fast a quench leaves more disorder than a real glass has, and the composition may really crystallise or unmix.", "caution": "Some of these results are doubtful; see the notes after them.", "cell": "Number 5 of 6. One cell's values scatter about the glass's.", "atoms_in_the_cell": {"B": 5, "Ca": 3, "N": 7, "O": 58, "Si": 29}, "structure": {"method": "A learned potential's quench, last relaxed in r²SCAN+rVV10 by our DFT code.", "cubic_cell_side_angstrom": 11.31, "positions_angstrom": {"B": [[6.08, 0.58, 6.94], [0.74, 9.1, 7.64], [7.66, 6.8, 1.74], [9.38, 1.95, 1.4], [1.32, 6.39, 7.79]], "Ca": [[8.57, 5.0, 3.76], [1.33, 3.89, 3.51], [5.73, 0.61, 9.71]], "N": [[8.72, 9.01, 4.54], [2.6, 11.13, 4.73], [2.45, 6.5, 7.12], [4.88, 11.27, 6.37], [3.69, 2.03, 9.61], [6.8, 7.33, 9.71], [2.17, 8.05, 4.64]], "O": [[6.66, 8.84, 6.41], [10.79, 8.57, 7.46], [1.74, 1.81, 0.28], [0.17, 6.23, 8.29], [5.42, 9.51, 10.85], [6.67, 7.8, 1.51], [6.32, 3.5, 0.68], [8.81, 2.72, 0.45], [1.67, 3.42, 8.37], [9.6, 7.52, 9.63], [10.02, 9.1, 2.01], [7.03, 10.3, 2.18], [8.11, 4.27, 6.26], [10.43, 3.67, 4.22], [8.14, 5.3, 9.59], [4.12, 8.71, 6.2], [2.53, 1.62, 6.6], [7.05, 2.39, 9.62], [7.42, 6.61, 5.22], [0.58, 10.95, 1.48], [10.75, 2.05, 1.53], [8.66, 1.15, 2.26], [6.93, 5.5, 2.21], [1.64, 5.88, 3.07], [4.56, 9.44, 1.94], [6.85, 0.98, 0.44], [3.98, 4.17, 7.68], [1.25, 8.37, 2.06], [1.59, 1.48, 2.85], [2.14, 4.06, 5.82], [1.36, 9.74, 6.64], [4.22, 7.17, 10.15], [3.88, 0.17, 0.2], [2.81, 9.15, 11.16], [4.06, 5.97, 5.44], [6.03, 8.53, 3.95], [6.45, 5.74, 7.52], [4.55, 5.47, 0.89], [6.8, 3.15, 4.48], [6.53, 1.88, 6.72], [4.96, 9.07, 8.46], [4.27, 2.06, 4.72], [0.23, 9.21, 11.06], [11.27, 2.79, 6.6], [8.46, 6.56, 0.56], [11.26, 1.19, 4.71], [9.08, 6.53, 7.21], [2.99, 4.76, 10.1], [8.64, 6.98, 2.8], [6.02, 1.26, 2.92], [4.94, 3.76, 2.84], [8.93, 1.94, 5.63], [5.47, 4.9, 9.82], [0.55, 10.15, 4.04], [10.91, 7.41, 3.86], [1.42, 8.86, 8.81], [1.82, 11.19, 9.9], [6.59, 10.99, 7.8]], "Si": [[2.78, 1.04, 10.58], [3.31, 7.43, 5.74], [0.16, 9.35, 1.38], [5.47, 2.53, 3.74], [1.14, 0.38, 4.01], [1.54, 2.86, 6.87], [3.18, 3.51, 9.04], [5.4, 8.26, 9.78], [0.8, 1.21, 1.43], [7.57, 2.76, 5.89], [7.14, 0.56, 1.98], [3.62, 0.83, 5.62], [6.08, 8.99, 2.41], [1.76, 9.65, 5.06], [5.7, 4.61, 1.65], [6.64, 5.7, 9.11], [9.56, 8.25, 3.37], [5.36, 9.64, 6.97], [1.16, 7.35, 3.36], [7.75, 5.84, 6.58], [10.14, 7.27, 8.15], [4.25, 5.62, 10.62], [7.29, 2.52, 11.15], [7.31, 8.35, 4.99], [3.27, 5.04, 6.53], [1.56, 9.62, 10.23], [10.42, 2.44, 5.25], [8.32, 6.79, 10.33], [4.12, 9.88, 0.46]]}}, "density": {"method": "The volume that VASP's r²SCAN+rVV10 gave after the learned potential's quench.", "known_error": "It was 4% from the measured density (root mean square) in 45 oxide glasses and dense films.", "g_per_cm3": 2.31}, "thermal_conductivity": {"method": "Calculated by the harmonic theory of Allen and Feldman, in r²SCAN+rVV10 without spin, by our plane-wave PAW DFT code. That relaxed the cell's atoms again at its volume, to 0.003 eV/Å, and found its force constants by perturbation theory, at 500 eV and Γ. They were interpolated to 4×4×4 wavevectors, with the long-ranged forces of the Born charges. A mode's diffusivity sums its couplings to the others by the heat flux, and we gave that sum's delta function a Gaussian's standard deviation of 1.5 meV, which is four spacings of the lower half of the modes. The modes have Bose–Einstein statistics, and the structure is frozen at every temperature. Anharmonicity, the long free paths of sound waves, any electrons' heat and a film's interfaces are left out.", "known_error": "It usually reads low, and it failed its check on films. For about 55 bulk oxide glasses at room temperature, it gave a median 0.8 of the measured value, and 0.65 to 1.1 for eight in ten. About a quarter of those were measured as diffusivities, which we multiplied by our own heat capacities. For 19 oxide and nitride films the median was 0.8 too, but that range was 0.5 to 1.6, and it predicted the changes between one laboratory's films no better than assuming none. In–Zn and In–Ga–Zn oxides read 0.45 to 0.75, and no oxide of Hf or Zr could be checked. Other temperatures are nearly unchecked, and the cold values can be much lower still, as Si₃N₄'s was at 100 K.", "at_300_k_w_per_m_k": 0.804, "along_x_y_and_z_at_300_k_w_per_m_k": [0.754, 0.892, 0.767], "by_temperature_w_per_m_k": {"100 K": 0.386, "150 K": 0.544, "200 K": 0.657, "250 K": 0.741, "300 K": 0.804, "400 K": 0.893, "500 K": 0.949, "600 K": 0.986}}, "dielectric_response": {"method": "Perturbation theory in r²SCAN+rVV10 by our DFT code, on a shifted 2×2×2 mesh, with the ions' part from the harmonic modes at Γ. One soft mode can dominate that part in a cell.", "known_error": "These weren't themselves checked against measurements. In 356 oxide cells both constants were a median 2% above those of a method in VASP, whose static constant erred by about 25% against measured oxides. That one was 1.6 to 1.8 times too high for five of nine films with much La or Zr, and only 0.4 to 0.6 of the four highest measured constants, those of Nb₂O₅, SrTa₂O₆, LaLuO₃ and a bismuth borate.", "electronic_dielectric_constant": 2.36, "static_dielectric_constant": 4.87, "mean_born_charges_e": {"B": 2.16, "Ca": 2.3, "N": -1.89, "O": -1.65, "Si": 3.15}}, "notes_on_the_results": {"caution": ["In this cell, as last relaxed in r²SCAN+rVV10 by our DFT code, boron has only two neighbours within 2 Å at 1 of 5 sites. The learned potential's fast quench often leaves such atoms, which a real glass needn't have. In r²SCAN+rVV10, cells with them typically have a harmonic mode at 1,800 to 2,100 cm⁻¹, which cells without them lack."]}, "run_times": ["r²SCAN+rVV10 relaxation, perturbation theory with a field and Allen–Feldman sums in our DFT code (102 atoms): 433 s on 16 vCPUs (AMD EPYC)."]}